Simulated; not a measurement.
{"formula": "YTeO3(NO3)", "space_group": "Cmce", "property": "orbital make-up of the electronic states", "method": {"name": "r²SCAN+rVV10, with Löwdin's projections of the states", "program": "our DFT code", "known_error": "In our tests on 61 crystals, our DFT code and VASP agreed within 0.05 eV on a centre and 1 point on a share nine times in ten, but another choice of orbitals often changes a share by 10 to 60% of itself, and typically moves a centre by 0.1 eV, or by 0.3 for an early metal's d and 0.7 for a metal's p."}, "notes": ["Our DFT code projects the states on free atoms' orbitals, made orthogonal by Löwdin's method, and our own script averages over energy, so counts and shares are approximate.", "A shell's centre is the mean energy of the middle 80% of its filled states, over all its element's atoms, and its marks are the means around their 10% and 90% points. Its count includes its share of the bonds, so a formally empty shell has one too.", "What a shell has below the lowest energy that is counted, as in the 2s bands of N, O and F, is left out, so its count can be short.", "Energies are from the valence-band top, and states are counted down to −12 eV, or −17 for Te 5s. A shell may have gaps between its marks, so its centre is a mean and needn't be a level. Weight in a distant band can pull a mark far out, and the centre too.", "The shares of the highest filled and the lowest empty state are means over any states that are degenerate with them. Those within 0.3 eV can differ, since a flatter band nearby can outweigh that state.", "The rest of the states lies in shells that aren't named, such as most elements' outer s, or in no orbital, as between the atoms. Most metals' empty p shells aren't projected on, so their neighbours' counts and shares take in part of that weight.", "The d shell of Y is wide enough to take in part of the neighbours' states, so its weight in the filled states can be too high.", "These states are calculated without spin–orbit coupling, which would split Te 5p.", "The remaining notes are on the crystal's structure and ground state.", "The gap in r²SCAN+rVV10 is typically 20 to 30% too narrow, by our tests."], "structure": {"cell": {"a": 7.671, "b": 15.312, "c": 8.726}, "sites": [["Y", "8f", 0, 0.227, 0.0066], ["N", "8f", 0, 0.1015, 0.2616], ["Te", "8e", 0.25, 0.3952, 0.25], ["O", "8f", 0, 0.053, 0.3714], ["O", "8f", 0, 0.0761, 0.1249], ["O", "8f", 0, 0.1335, 0.8044], ["O", "8f", 0, 0.1859, 0.2783], ["O", "16g", 0.219, 0.1817, 0.5819]], "relaxed_in": "r²SCAN+rVV10", "starting_structure": "a calculated one from the Open Quantum Materials Database"}, "values": {"filled_shells": {"Y 4d": {"electrons_per_atom": 1.1, "centre_eV": -3.11, "lower_mark_eV": -7.8, "upper_mark_eV": -1.0}, "N 2p": {"electrons_per_atom": 1.8, "centre_eV": -8.6, "lower_mark_eV": -8.9, "upper_mark_eV": -8.0}, "Te 5s": {"electrons_per_atom": 1.3, "centre_eV": -7.66, "lower_mark_eV": -10.2, "upper_mark_eV": -0.5}, "Te 5p": {"electrons_per_atom": 1.9, "centre_eV": -3.76, "lower_mark_eV": -6.4, "upper_mark_eV": -0.5}, "O 2p": {"electrons_per_atom": 4.7, "centre_eV": -2.99, "lower_mark_eV": -8.2, "upper_mark_eV": -0.8}}, "shares_within_0.3_eV_of_the_valence_band_top_percent": {"O 2p": 72, "Te 5p": 12, "Te 5s": 10, "Y 4d": 2, "the rest": 3}, "shares_within_0.3_eV_of_the_conduction_band_bottom_percent": {"O 2p": 55, "N 2p": 37, "Y 4d": 4, "Te 5p": 1, "the rest": 3}, "shares_of_the_highest_filled_state_percent": {"O 2p": 69, "Te 5p": 13, "Te 5s": 12, "Y 4d": 2, "the rest": 4}, "shares_of_the_lowest_empty_state_percent": {"O 2p": 57, "N 2p": 35, "Y 4d": 1, "Te 5s": 1, "the rest": 6}}, "ground_state": {"method": "r²SCAN+rVV10", "program": "our DFT code", "energy_above_hull_meV_per_atom": 20, "magnetic_order": "none"}, "run_times": {"this_property": ["Our DFT code, r²SCAN+rVV10 single point with density of states (36 atoms, 48 k-points, 448-point k-mesh for the density of states): 61 s on 16 vCPUs (AMD EPYC)."]}}